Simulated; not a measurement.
{"formula": "MgZnO2", "space_group": "P3m1", "property": "point defect", "of": {"defect": "N on O's site", "site": ["O", "1a", 0, 0, 0.6131]}, "method": {"name": "HSE06 supercell at one k-point, with the atoms held where r²SCAN left them after a search in PBEsol, and corrected for its size", "program": "VASP 6.6.1, with our DFT code for the band gap and the permittivities, and pydefect 0.10.1 for the correction", "known_error": "Only two deep acceptors' levels were checked, which were 0.06 and 0.13 eV deeper than measured."}, "notes": ["Each charge's spin was chosen in PBEsol, at a k-point that splits degenerate levels, so a higher one may be the true one. Only the nearest neighbours are listed, so longer bonds may be left out.", "The remaining notes are on the crystal's structure and ground state.", "The gap of an oxide of Zn, Cd, In or tetravalent Sn in r²SCAN is often half the real one."], "caution": "Some of these results are doubtful; see the notes after them.", "values": {"host_band_gap_eV": 3.54, "stable_charges": [1, 0, -1], "transition_levels": [{"charges": "+1/0", "above_valence_band_eV": 0.5, "below_conduction_band_eV": 3.03}, {"charges": "0/-1", "above_valence_band_eV": 2.0, "below_conduction_band_eV": 1.54}]}, "structure": {"cell": {"a": 3.261, "c": 5.128}, "sites": [["Mg", "1a", 0, 0, 0], ["Zn", "1b", "1/3", "2/3", 0.4939], ["O", "1a", 0, 0, 0.6131], ["O", "1b", "1/3", "2/3", 0.1078]], "relaxed_in": "r²SCAN", "starting_structure": "a calculated one from the Materials Project"}, "ground_state": {"method": "r²SCAN", "program": "our DFT code", "energy_above_hull_meV_per_atom": 53, "magnetic_order": "none"}, "notes_on_the_results": {"notes": ["Charges from +1 to −1 were calculated, in a supercell of 72 atoms whose images lie 9.8 Å apart. There, at one mean-value k-point, away from Γ, VASP relaxed eight defect structures with PBEsol, and then, with r²SCAN, the best at each charge that the defect held. A relaxation stops, often at its first step in the second functional, once it is predicted to gain under 4 meV more in the first or 8 meV in the second, and that gain is counted. One that runs out of steps may have up to 50 meV left. The size correction (after Kumagai and Oba) uses a static permittivity of 7.0 to 7.5 by axis. Of two sites it is on the one that is lowest at a charge of −1, by 0.85 eV in PBEsol. Its other charges were started only there, and on another site its levels may differ.", "VASP then ran HSE06 on three of the defect's structures and on the perfect cell, with the atoms held. Those are the states that were stable in r²SCAN or might become so, and the hybrid hasn't tested any other charge. The valence-band top is the perfect cell's highest level, moved by r²SCAN's step from its k-point to the true top, and the gap of 3.5 eV is HSE06's by our DFT code.", "As the Fermi level rises through the gap, the defect's charge goes from +1 to 0, then −1. (+1/0) lies 0.50 eV above the valence-band top and 3.03 eV below the conduction-band bottom. (0/−1) lies 2.00 eV above the valence-band top and 1.54 eV below the conduction-band bottom.", "Counting from the valence-band top, the study from r²SCAN's energies, in the same gap, has (+1/0) at 0.92 eV; (0/−1) at 2.13 eV.", "At a charge of −1, it has 3 Zn at 1.90 Å and 1 Mg at 1.99 Å, where O had 1 Mg at 1.98 Å and 3 Zn at 1.98 Å. At a charge of 0, with one unpaired electron and 68% of the atoms' spin on one N, it has 3 Zn at 1.95 Å and 1 Mg at 2.10 Å, where O had 1 Mg at 1.98 Å and 3 Zn at 1.98 Å. At a charge of +1, with two unpaired electrons and 55% of the atoms' spin on one N, it has 3 Zn at 1.96 to 2.00 Å and 1 Mg at 2.21 Å, where O had 1 Mg at 1.98 Å and 3 Zn at 1.98 Å.", "At a charge of +1, HSE06 leaves a force of 0.8 eV/Å, net of any in the perfect cell, on an atom, so that state might gain up to some tenths of an eV by relaxing.", "HSE06 often makes so wide a gap too narrow, by a few tenths of an eV or, in the widest, by over 2 eV, so levels may lie further from one edge or both than is given, and one just inside the true gap may be missed.", "Another form of this crystal is 3 meV per atom lower, so this one may be unstable to a distortion that this supercell can't hold."]}, "run_times": {"this_property": ["Our DFT code, r²SCAN single point (4 atoms, 240 k-points): 5 s on 4 vCPUs (AMD EPYC).", "Our DFT code, HSE06 single point (4 atoms, 240 k-points): 8 s on 16 vCPUs (AMD EPYC).", "Our DFT code, r²SCAN single point with band energies (4 atoms, 450 k-points, bands at 4 k-points): 6 s on 4 vCPUs (AMD EPYC).", "Our DFT code, r²SCAN DFPT Γ-point phonons, permittivity and Born charges with their ground state (4 atoms, 384 k-points, further k-points of its own for the field's response): 30 s on 4 vCPUs (Intel Xeon Platinum 8488C).", "pydefect, finite-size charge corrections, 10 runs: 2 to 3 s each on 4 vCPUs, summing to 23 s.", "Its runs, timed or not, include those on the perfect crystal, and the semilocal search for the defect's structures."]}}